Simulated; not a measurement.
{"formula": "La6AuGa", "space_group": "I4/mmm", "property": "plasma frequency and Fermi velocity", "method": {"name": "r²SCAN", "program": "The DFT code and BoltzTraP2 26.3.1", "known_error": "In our tests on 28 metals, its plasma frequencies missed the measured ones by 13% in the median and were mostly too high, most of all in the magnets Fe and FeSn, at 1.7 and 2.6 times the measured."}, "notes": ["BoltzTraP2 interpolated the bands from 210 irreducible k-points. The sums over the Fermi surface are at 300 K, without spin–orbit coupling. The plasma frequency is Drude's, unscreened. All electrons are taken to have one mean free path λ, which isn't calculated. Correlations that make electrons heavier are left out."], "values": {"plasma_frequency_eV": 3.06, "rms_fermi_velocity_1e5_m_per_s": 3.36, "resistivity_times_mean_free_path_1e-16_ohm_m2": 18.8, "lowest_plasma_frequency_eV": 2.75, "highest_plasma_frequency_eV": 3.21, "resistivity_times_mean_free_path_along_best_axis_1e-16_ohm_m2": 16.7, "resistivity_times_mean_free_path_along_worst_axis_1e-16_ohm_m2": 25.3}, "structure": {"cell": {"a": 5.549, "c": 16.072}, "sites": [["La", "4e", 0, 0, 0.2785], ["La", "8g", 0, 0.5, 0.1061], ["Au", "2a", 0, 0, 0], ["Ga", "2b", 0, 0, 0.5]], "relaxed_in": "r²SCAN", "starting_structure": "a calculated one from the Alexandria database"}, "ground_state": {"method": "r²SCAN", "program": "dft", "energy_above_hull_meV_per_atom": 71, "magnetic_order": "none"}, "notes_on_the_results": {"notes": ["The plasma frequency is 3.21 eV in the ab plane and 2.75 along c, with a root mean square of 3.06. On their own k-mesh, these sums have 0.98 states per eV and atom at the Fermi level.", "The resistivity times λ is 16.7 × 10⁻¹⁶ Ω m² in the ab plane and 25.3 along c, with a harmonic mean of 18.8."]}, "run_times": {"this_property": ["r²SCAN single point with band energies, 2 runs (8 atoms, 200 k-points): 34 s (bands at 87 k-points) and 37 s (bands at 38 k-points) on 4 vCPUs.", "r²SCAN single point with band energies, 3 runs (8 atoms, 200 k-points): from 12 s to 22 s (both of those: bands at 320 k-points) on 16 vCPUs (AMD EPYC), summing to 48 s.", "BoltzTraP2, band interpolation and Boltzmann transport, 3 runs (8 atoms, 7 bands): from 3 s (38 irreducible k-points) to 3 s (210 irreducible k-points) on 4 vCPUs (AMD EPYC), summing to 9 s.", "Together these used 18 vCPU-minutes."]}}